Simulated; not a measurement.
{"material": "amorphous SiO₂/largely crystalline HfO₂ with an oxide layer of 75% Ba and 25% W", "family": "dipole layers between amorphous silica and largely crystalline hafnia", "design": {"dopant": "W", "codopant": "Ba", "share": 75}, "added_cations_1e14_per_cm2": {"Ba": 5.44, "W": 1.81}, "method": "Learned potentials made this structure. NEP89 quenched the two films, and PET-MAD relaxed them, and then, with every mass set to 25 u, melted the middle of the stack at 5000 K, held it at 3200 K for 4.5 ps, cooled it to 1400 K in 9 ps and then to 100 K, and relaxed it. r²SCAN at 500 eV (PAW, Γ point, dipole correction) then relaxed it for up to 12 steps, towards 0.12 eV/Å. Atoms tagged 0 stayed where the potentials put them, and those tagged 2 moved as one body. The undoped stacks' and crystalline oxides' values were calculated beforehand in the DFT code, with the same PAW files. A threshold shift is the vacuum step of a blank, which is the same stack with a layer of HfO₂, less this stack's.", "check_against_measurements": "This method missed its check: for six elements, differences between mean shifts were 0.32 V off, where 0.25 was allowed and predicting no change gives 0.44. That supports a large change's direction, and not its size. The other quantities are unchecked. No measured shift was compared for Ba. No measured shift was compared for W.", "limits": "There is no silicon channel, gate metal or fixed charge, and the layer was put at the interface by hand. The potentials have no explicit long-range electrostatics. PET-MAD's energies favour large dipoles more than r²SCAN's do, so it probably exaggerates differences between layers. The slab's free faces can set its gap. The melt's height is fixed by an assumed volume for each oxide, which the added thickness mostly repeats.", "note": "This is one small glass. Its step scatters from glass to glass by 0.6 to 1.2 V, depending on the layer, so only the mean of many is a prediction. A state's shares are as the DFT code divides it among the atoms, and another division would give other shares.", "zero_of_the_shifts": "The blank only adds HfO₂ to HfO₂, which should shift nothing, yet its vacuum step lies 0.26 ± 0.05 V from that of the stack with no layer, for an unknown cause. So the zero of these shifts is unsure by about that much, and those from the blank were mostly more negative than the measured ones.", "threshold_shift_of_all_cells_V": {"mean": -1.109, "standard_error": 0.077, "cells": 126, "mean_from_the_stack_with_no_layer": -0.844}, "r2SCAN": {"vacuum_step_hafnia_less_silica_eV": 0.086, "slab_gap_eV": 3.987, "highest_filled_state_shares": {"Si": 0.01, "O": 0.93, "Hf": 0.01, "Ba": 0.05, "W": 0.0}, "lowest_empty_state_shares": {"Si": 0.23, "O": 0.7, "Hf": 0.01, "Ba": 0.04, "W": 0.02}, "threshold_shift_V": -1.686, "largest_force_left_eV_per_angstrom": 0.105, "dopants": {"Ba": {"effective_coordination_number": 4.72, "oxygen_bond_angstrom": 2.668, "share_of_its_oxygens_on_Si": 0.12, "share_of_its_oxygens_on_Hf": 0.62}, "W": {"effective_coordination_number": 4.11, "oxygen_bond_angstrom": 1.804, "share_of_its_oxygens_on_Si": 0.0, "share_of_its_oxygens_on_Hf": 0.33}}, "Si_O_Si_bridges": 48, "oxygens_on_one_Si": 1, "O_O_bonds": 0}, "structure_from_the_learned_potentials": {"cell_angstrom": [10.5, 10.5, 30.0], "elements": "Si Si Si Si O Si O O O O O O O O Si O Si O O O O Si Si O Si O Si Si O Si O Si O O Si O O Si Si O Si O O O Si O Si O O O O O O O O Si O O O Si O O O O O O Si O O O Si O O O O Hf Hf Hf O O Hf O Hf O Hf O O Hf O O Hf Hf O O Hf Hf O O Hf Hf O O O O Hf O O Hf O Hf O O Hf O O O O O O O Hf O O O O Hf Hf O O O O O Hf Hf O O O O O O O O Hf Hf O O Ba O O Ba O W O O O W Ba O O O O Ba Ba Ba", "tags": "10110101010010101001100110010000001010010001110011011111001011010101111012222222211112211112212111111122111221212121221211121121221112221212222211111111111111111111", "positions_angstrom": [[5.234, 10.047, 11.725], [0.029, 0.477, 6.239], [3.827, 1.974, 11.56], [1.416, 1.06, 9.894], [0.359, 4.674, 5.6], [9.406, 2.562, 11.009], [9.82, 3.483, 7.622], [8.674, 1.275, 11.74], [0.684, 6.24, 7.81], [6.837, 9.806, 11.977], [0.181, 1.954, 5.588], [3.672, 9.9, 7.892], [0.424, 5.171, 10.249], [10.15, 7.222, 5.611], [4.44, 3.954, 9.538], [7.643, 7.976, 5.689], [10.302, 6.208, 9.161], [6.54, 6.491, 7.487], [8.519, 3.264, 5.319], [5.026, 10.234, 10.127], [1.37, 8.556, 12.07], [5.299, 6.483, 8.499], [2.772, 0.63, 7.29], [2.903, 6.547, 11.656], [8.306, 10.195, 11.386], [7.267, 3.893, 7.542], [9.726, 9.904, 8.76], [3.156, 4.87, 12.047], [4.418, 3.445, 7.991], [9.18, 8.419, 6.116], [9.658, 9.838, 5.44], [4.358, 3.107, 6.42], [4.987, 6.878, 5.408], [2.139, 1.494, 8.518], [0.185, 5.081, 11.853], [1.559, 10.446, 6.448], [4.231, 8.814, 12.203], [0.732, 6.16, 6.18], [6.57, 6.749, 5.899], [5.251, 7.96, 9.114], [3.713, 6.039, 6.071], [9.44, 8.628, 7.735], [3.912, 6.239, 7.675], [4.88, 2.658, 10.458], [4.203, 9.181, 9.218], [3.153, 4.444, 10.383], [8.556, 4.02, 8.496], [9.779, 0.637, 7.684], [4.83, 0.968, 12.376], [10.074, 6.534, 12.318], [2.232, 6.563, 5.678], [0.327, 2.14, 10.404], [5.475, 5.248, 9.554], [9.35, 9.13, 12.093], [8.406, 3.141, 9.861], [10.418, 7.971, 11.606], [7.074, 5.351, 5.248], [8.817, 5.601, 8.82], [9.632, 3.803, 12.072], [9.993, 3.36, 6.011], [3.251, 3.079, 12.542], [0.583, 10.161, 9.658], [3.708, 4.437, 5.723], [10.256, 7.636, 10.001], [3.584, 1.677, 6.332], [1.532, 4.756, 12.662], [7.146, 3.866, 5.917], [2.622, 1.016, 10.971], [2.896, 8.624, 9.982], [8.463, 10.023, 9.783], [2.865, 8.101, 11.515], [5.812, 2.971, 5.687], [2.15, 6.115, 18.788], [0.724, 6.631, 24.699], [7.728, 6.63, 24.692], [4.227, 0.012, 23.221], [5.976, 2.676, 24.322], [7.727, 0.014, 23.223], [5.977, 4.147, 22.929], [9.479, 6.675, 22.736], [9.476, 2.676, 24.328], [4.157, 5.525, 21.134], [2.656, 1.668, 20.623], [7.779, 0.182, 21.093], [0.793, 9.682, 19.1], [5.978, 6.674, 22.736], [9.477, 4.147, 22.937], [0.654, 4.562, 19.148], [0.736, 0.592, 21.041], [4.477, 5.182, 12.938], [4.033, 9.562, 19.321], [7.727, 5.262, 23.218], [7.723, 3.824, 24.749], [9.734, 0.432, 18.855], [0.727, 5.264, 23.224], [8.519, 5.94, 15.771], [3.753, 9.432, 17.272], [1.645, 0.229, 15.406], [1.451, 6.6, 16.83], [7.889, 4.134, 19.148], [1.014, 4.556, 17.168], [4.475, 2.53, 20.198], [2.473, 1.427, 22.739], [2.476, 9.4, 22.938], [9.329, 1.42, 20.551], [7.534, 2.664, 20.576], [7.252, 2.427, 18.044], [0.725, 0.014, 23.224], [5.978, 1.424, 22.738], [5.986, 6.412, 20.549], [2.473, 6.678, 22.74], [0.763, 5.727, 21.006], [4.227, 5.262, 23.22], [3.073, 6.394, 15.888], [4.228, 6.629, 24.694], [3.678, 1.872, 16.31], [9.476, 9.398, 22.932], [4.228, 3.822, 24.747], [9.379, 5.719, 19.006], [5.978, 9.396, 22.932], [6.025, 1.35, 20.586], [2.019, 3.306, 19.781], [7.76, 5.32, 21.113], [0.726, 1.381, 24.699], [4.18, 0.136, 21.134], [9.225, 6.866, 20.648], [2.476, 2.676, 24.324], [7.45, 7.739, 20.263], [7.725, 9.072, 24.749], [0.724, 9.074, 24.75], [9.768, 3.166, 19.563], [9.224, 3.167, 15.192], [2.637, 6.777, 20.592], [2.475, 7.926, 24.326], [4.227, 9.071, 24.748], [0.727, 3.824, 24.752], [4.576, 7.684, 19.78], [7.727, 1.381, 24.698], [0.857, 8.546, 17.416], [4.226, 1.38, 24.693], [2.477, 4.148, 22.935], [9.476, 1.427, 22.742], [5.977, 7.924, 24.322], [9.476, 7.925, 24.322], [7.295, 5.702, 14.295], [8.105, 4.443, 17.069], [1.308, 3.22, 14.966], [7.884, 7.688, 16.274], [10.43, 6.551, 15.472], [7.767, 9.339, 18.284], [2.495, 0.497, 18.989], [3.346, 0.156, 15.97], [10.089, 8.464, 20.04], [8.369, 0.75, 16.157], [6.147, 5.167, 19.02], [7.891, 2.486, 16.263], [4.123, 3.936, 18.051], [5.724, 0.076, 19.057], [6.441, 2.667, 15.292], [2.282, 8.684, 20.175], [4.337, 10.05, 14.676], [5.08, 7.17, 14.565], [9.912, 9.264, 15.266], [6.563, 3.755, 12.981]]}, "structure_after_r2SCAN": {"cell_angstrom": [10.5, 10.5, 30.0], "elements": "Si Si Si Si O Si O O O O O O O O Si O Si O O O O Si Si O Si O Si Si O Si O Si O O Si O O Si Si O Si O O O Si O Si O O O O O O O O Si O O O Si O O O O O O Si O O O Si O O O O Hf Hf Hf O O Hf O Hf O Hf O O Hf O O Hf Hf O O Hf Hf O O Hf Hf O O O O Hf O O Hf O Hf O O Hf O O O O O O O Hf O O O O Hf Hf O O O O O Hf Hf O O O O O O O O Hf Hf O O Ba O O Ba O W O O O W Ba O O O O Ba Ba Ba", "tags": "10110101010010101001100110010000001010010001110011011111001011010101111012222222211112211112212111111122111221212121221211121121221112221212222211111111111111111111", "positions_angstrom": [[5.22, 10.004, 11.768], [0.029, 0.477, 6.239], [3.838, 1.947, 11.542], [1.406, 1.056, 9.889], [0.359, 4.674, 5.6], [9.401, 2.557, 11.002], [9.82, 3.483, 7.622], [8.67, 1.264, 11.721], [0.684, 6.24, 7.81], [6.834, 9.792, 11.959], [0.181, 1.954, 5.588], [3.672, 9.9, 7.892], [0.429, 5.146, 10.244], [10.15, 7.222, 5.611], [4.454, 3.939, 9.538], [7.643, 7.976, 5.689], [10.31, 6.188, 9.169], [6.54, 6.491, 7.487], [8.519, 3.264, 5.319], [4.996, 10.217, 10.165], [1.371, 8.549, 12.069], [5.299, 6.483, 8.499], [2.772, 0.63, 7.29], [2.851, 6.514, 11.619], [8.305, 10.178, 11.387], [7.267, 3.893, 7.542], [9.726, 9.904, 8.76], [3.188, 4.865, 12.02], [4.418, 3.445, 7.991], [9.18, 8.419, 6.116], [9.658, 9.838, 5.44], [4.358, 3.107, 6.42], [4.987, 6.878, 5.408], [2.139, 1.494, 8.518], [0.216, 5.049, 11.858], [1.559, 10.446, 6.448], [4.208, 8.774, 12.201], [0.732, 6.16, 6.18], [6.57, 6.749, 5.899], [5.247, 7.964, 9.1], [3.713, 6.039, 6.071], [9.44, 8.628, 7.735], [3.912, 6.239, 7.675], [4.889, 2.618, 10.428], [4.19, 9.178, 9.232], [3.153, 4.407, 10.36], [8.556, 4.02, 8.496], [9.779, 0.637, 7.684], [4.797, 0.934, 12.394], [10.125, 6.517, 12.322], [2.232, 6.563, 5.678], [0.31, 2.13, 10.375], [5.477, 5.241, 9.544], [9.352, 9.099, 12.058], [8.397, 3.134, 9.852], [10.431, 7.949, 11.588], [7.074, 5.351, 5.248], [8.817, 5.601, 8.82], [9.642, 3.789, 12.055], [9.993, 3.36, 6.011], [3.338, 3.072, 12.543], [0.591, 10.151, 9.642], [3.708, 4.437, 5.723], [10.268, 7.622, 9.988], [3.584, 1.677, 6.332], [1.574, 4.681, 12.625], [7.146, 3.866, 5.917], [2.593, 1.027, 10.983], [2.883, 8.597, 9.973], [8.463, 10.022, 9.776], [2.861, 8.071, 11.512], [5.812, 2.971, 5.687], [2.38, 5.65, 18.715], [0.933, 6.15, 24.599], [7.937, 6.15, 24.592], [4.436, -0.469, 23.121], [6.186, 2.196, 24.222], [7.936, -0.467, 23.123], [6.186, 3.666, 22.829], [9.688, 6.195, 22.636], [9.685, 2.195, 24.228], [4.37, 5.044, 21.026], [2.867, 1.17, 20.526], [7.995, -0.288, 20.989], [1.016, 9.221, 19.042], [6.187, 6.194, 22.636], [9.687, 3.666, 22.838], [0.869, 4.096, 19.083], [0.945, 0.095, 20.93], [4.561, 5.196, 12.812], [4.258, 9.076, 19.207], [7.936, 4.781, 23.119], [7.932, 3.343, 24.649], [9.958, -0.028, 18.757], [0.936, 4.783, 23.124], [8.768, 5.527, 15.642], [4.078, 8.994, 17.11], [2.145, -0.326, 15.112], [1.711, 6.151, 16.775], [8.117, 3.656, 18.964], [1.279, 4.103, 17.104], [4.677, 2.033, 20.118], [2.683, 0.946, 22.639], [2.685, 8.919, 22.838], [9.53, 0.958, 20.446], [7.704, 2.167, 20.359], [7.646, 1.921, 17.808], [0.934, -0.467, 23.124], [6.188, 0.943, 22.639], [6.207, 5.917, 20.444], [2.682, 6.197, 22.641], [0.978, 5.254, 20.906], [4.436, 4.782, 23.12], [3.332, 5.928, 15.835], [4.438, 6.148, 24.594], [3.942, 1.49, 16.238], [9.685, 8.918, 22.833], [4.437, 3.341, 24.647], [9.598, 5.239, 18.881], [6.187, 8.915, 22.832], [6.225, 0.845, 20.509], [2.212, 2.807, 19.7], [7.972, 4.83, 21.002], [0.935, 0.901, 24.599], [4.391, -0.373, 21.026], [9.427, 6.373, 20.541], [2.686, 2.195, 24.224], [7.663, 7.247, 20.136], [7.934, 8.592, 24.649], [0.933, 8.593, 24.65], [9.978, 2.709, 19.479], [9.596, 2.837, 15.098], [2.864, 6.319, 20.516], [2.685, 7.446, 24.226], [4.436, 8.59, 24.648], [0.936, 3.343, 24.652], [4.788, 7.196, 19.665], [7.936, 0.9, 24.598], [1.137, 8.107, 17.328], [4.435, 0.899, 24.593], [2.686, 3.668, 22.835], [9.685, 0.946, 22.642], [6.186, 7.444, 24.222], [9.685, 7.444, 24.222], [7.508, 5.359, 14.184], [8.264, 4.046, 16.893], [1.629, 2.917, 14.89], [8.13, 7.269, 16.162], [10.702, 6.104, 15.391], [8.003, 8.893, 18.185], [2.733, 0.011, 18.874], [3.776, -0.236, 15.827], [10.3, 7.962, 19.907], [8.742, 0.325, 15.878], [6.364, 4.672, 18.91], [8.227, 2.044, 16.041], [4.271, 3.517, 18.053], [5.945, -0.401, 18.956], [6.786, 2.21, 15.048], [2.512, 8.218, 20.088], [4.945, 9.76, 14.624], [5.388, 6.928, 14.668], [10.291, 8.815, 15.182], [6.54, 3.554, 12.903]]}, "run_times": ["melt and quench of 2 cells with the learned potential PET-MAD, 64 runs (164 atoms): 1,806 to 5,911 s each on 4 vCPUs (AMD EPYC, Intel Xeon).", "r²SCAN relaxation, 127 runs (164 atoms): 127 to 850 s each on 16 vCPUs (AMD EPYC, Intel Xeon).", "HSE06 single point, 4 runs (164 atoms): 457 to 719 s each on 16 vCPUs (AMD EPYC)."]}